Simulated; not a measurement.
{"formula": "Li6CoBr8", "space_group": "Fm-3m", "property": "relaxed structure and formation energy", "method": {"name": "r²SCAN+U (U = 2.3 eV on Co)", "program": "dft", "known_error": "On oxides and halides with a U in our tests, it missed measured formation enthalpies by 0.03 eV per atom and volumes by 1% on average. Its competing phases and elements may have used any of our builds. Put on one zero, their energies agreed within 0.13 meV per atom in nine of ten, but about one magnetic run in fifty ended in another state."}, "notes": ["A learned potential took the relaxation's first steps, and DFT finished it. No distortion of lower symmetry was looked for, except any that an order of spins or orbitals brings, so the crystal may be unstable against one.", "The hull is built from a list of measured and predicted phases of these elements, in the same method. Most of those were relaxed by a learned potential and then loosely by DFT, which in a few left the potential's cell as it was.", "The energies of the metals with a U, and of O₂, F₂ and Cl₂, each have a shift that is fitted to measured formation enthalpies.", "A label such as Br1 counts that element's sites, in the structure's order.", "The formation energy is relative to bcc Li, Co's fitted energy and solid Br₂.", "Our list of phases has no other structure of this formula, so none was compared.", "Its gap is called direct or indirect in the zone of the magnetic cell, which is twice as large as the crystal's primitive cell and folds its bands.", "In our tests on five chlorides and bromides, the gap in r²SCAN with a U was up to 1.5 eV too narrow.", "r²SCAN+U can choose the wrong magnetic order, or give one to a crystal that really has none."], "caution": "Some of these results are doubtful; see the notes after them.", "structure": {"cell": {"a": 10.934}, "sites": [["Li", "24d", 0, 0.25, 0.25], ["Co", "4a", 0, 0, 0], ["Br", "8c", 0.25, 0.25, 0.25], ["Br", "24e", 0.24, 0, 0]], "relaxed_in": "r²SCAN+U (U = 2.3 eV on Co)", "before_relaxation": {"source": "a calculated one, made by putting other elements into a structure from the Materials Project or the Crystallography Open Database and relaxing it with the learned potential PET-OMat", "space_group": "Fm-3m", "cell": {"a": 10.986}, "sites": [["Li", "24d", 0, 0.25, 0.25], ["Co", "4a", 0, 0, 0], ["Br", "8c", 0.25, 0.25, 0.25], ["Br", "24e", 0.2382, 0, 0]]}}, "values": {"formation_energy_eV_per_atom": -1.528, "energy_above_hull_meV_per_atom": 7, "band_gap_eV": 2.89, "gap_is_direct": true, "least_direct_gap_eV": 2.89, "density_g_per_cm3": 3.76, "volume_Å3_per_atom": 21.78, "magnetic_order": "antiferromagnetic", "kind_of_order_is_decided_in_this_method": true, "net_moment_μB_per_formula_unit": 0.0, "dimensions_of_bonding": 3, "is_polar": false, "nearest_neighbours_Å": {"Co–Br": 2.62, "Li–Br": 2.73}, "neighbours": {"Li": "6 Br (2 at 2.73 and 4 at 2.74 Å) [LiBr₆ octahedron, angles 85 to 95°]", "Co": "6 Br at 2.62 Å [CoBr₆ octahedron]", "Br1": "6 Li at 2.73 Å", "Br2": "1 Co at 2.62 Å and 4 Li at 2.74 Å"}, "shortest_distances_of_other_pairs_Å": {"Li–Li": 3.87, "Li–Co": 3.87}, "lowest_mixture_of_other_formulas": [{"formula": "LiBr", "space_group": "P6_3mc", "share_of_atoms": 0.8, "formation_energy_eV_per_atom": -1.743, "structure_is_from": "the Materials Project"}, {"formula": "CoBr2", "space_group": "P-3m1", "share_of_atoms": 0.2, "formation_energy_eV_per_atom": -0.703, "structure_is_from": "the Materials Project"}], "energy_above_that_mixture_meV_per_atom": 7}, "notes_on_the_results": {"notes": ["Through its 6 Br, Li shares edges with 8 Li and 2 Co, and corners with 6 Li (Li–Br–Li 175 to 180°). Through its 6 Br, Co shares edges with 12 Li.", "The LiBr in the mixture lies 7 meV per atom below its usual form, which is in space group Fm-3m (COD 9008664).", "The spins lie 7.7 Å or more apart and hardly couple, so they would be paramagnetic at all but the lowest temperatures.", "Occupations of the d shells' natural orbitals, out of 1 for each spin, with U = 2.3 eV on Co: Co, majority 1.00 × 5 and minority 1.00 × 2, 0.15, 0.14, 0.03.", "The electrons with a U may settle in several states, and this is the lowest that a search found in this cell. The orbitals with a U have less symmetry than the starting structure, and the atoms were free to follow."]}, "run_times": {"relaxation_and_ground_state": ["The learned potential PET-OMat, first guess at the structure, which DFT may not use (15 atoms): 6 s on 4 vCPUs (AMD EPYC).", "r²SCAN+U single point, 9 runs (15 atoms, 3×3×3 k-mesh, spin-polarised): 16 to 38 s each on 4 vCPUs (Intel Xeon), summing to 4.2 min.", "r²SCAN+U search for the lowest filling of the orbitals, 5 runs (spin-polarised, light settings): from 33 s (30 atoms, 4 k-points) to 6.1 min (15 atoms, 2×2×2 k-mesh) on 4 vCPUs (Intel Xeon), summing to 11 min.", "r²SCAN+U single point, 12 runs: from 7 s (15 atoms, 3×3×3 k-mesh, light settings) to 24 s (15 atoms, 3×3×3 k-mesh, spin-polarised) on 4 vCPUs (Intel Xeon), summing to 3.1 min.", "r²SCAN+U single point, 2 runs (30 atoms, 32 k-points, spin-polarised, light settings): 11 to 13 s each on 16 vCPUs (Intel Xeon).", "r²SCAN+U relaxation (15 atoms, 3×3×3 k-mesh, spin-polarised, 5 steps): 24 s on 4 vCPUs (Intel Xeon).", "r²SCAN+U relaxation, 5 runs (spin-polarised): from 7 s (15 atoms, 5×5×5 k-mesh, 2 steps) to 34 s (30 atoms, 64 k-points, 2 steps) on 16 vCPUs, summing to 72 s.", "r²SCAN+U relaxation, 2 runs (15 atoms, spin-polarised): 63 s (75 k-points, 7 steps) and 2.6 min (4×4×4 k-mesh, 9 steps) on 16 vCPUs (Intel Xeon).", "r²SCAN+U single point with band energies, 2 runs (30 atoms, 64 k-points, spin-polarised): 34 s (bands at 22 k-points) and 56 s (bands at 66 k-points) on 16 vCPUs (Intel Xeon).", "Together these used 3.1 vCPU-hours."]}}